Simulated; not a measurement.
{"formula": "CdIn4As4Se", "space_group": "R3m", "property": "vacancy", "of": {"defect": "In vacancy", "charge": 0}, "method": {"name": "r²SCAN+rVV10 supercell, relaxed in a fixed cell", "program": "dft", "known_error": "In 25 pure metals the vacancy's energy was 0.3 eV from the measured one on average and up to 1.1 eV off, and five vacancies other than O's in compounds with a gap were 0.2 to 1.1 eV too low; no alloy or metallic compound was checked, and of magnetic compounds only two oxides, whose O vacancies were 0.3 and 0.9 eV too high."}, "notes": ["Only the neutral defect was calculated, though in a crystal with a gap a charged one may cost less.", "An element's sites are numbered in the order in which the structure lists them."], "caution": "The crystal's structure or ground state is in some doubt; see the notes after the results.", "values": {"formation_energy_with_its_atom_put_in_its_element_eV": null, "element_as": null, "change_of_net_moment_muB": null}, "structure": {"cell": {"a": 4.299, "c": 52.852}, "sites": [["Cd", "3a", 0, 0, 0], ["In", "3a", 0, 0, 0.1983], ["In", "3a", 0, 0, 0.3986], ["In", "3a", 0, 0, 0.5978], ["In", "3a", 0, 0, 0.7984], ["As", "3a", 0, 0, 0.049], ["As", "3a", 0, 0, 0.2484], ["As", "3a", 0, 0, 0.4488], ["As", "3a", 0, 0, 0.8486], ["Se", "3a", 0, 0, 0.6474]], "relaxed_in": "r²SCAN+rVV10", "starting_structure": "a calculated one, made by putting other elements into a structure from the Materials Project or the Crystallography Open Database and relaxing it with the learned potential PET-OMat"}, "ground_state": {"method": "r²SCAN+rVV10", "program": "dft", "energy_above_hull_meV_per_atom": 8, "magnetic_order": "none"}, "notes_on_the_results": {"notes": ["Its energy isn't settled. The electrons or holes that it frees crowd the bands of so small a supercell, which can make its energy far too high. In a supercell of 70 atoms that repeats every 11.4 Å, the calculation gave 3.06 eV for the vacancy on In3, against fcc In (space group Fm-3m). That is after 0.58 eV was taken off, by an estimate, for electrons or holes that crowd the bands. A lone vacancy's energy in this crystal may be very different, so nothing here counts as a value. A learned potential (PET-OMat) gave DFT its first guess.", "The remaining notes are on the crystal's structure and ground state.", "In r²SCAN+rVV10, a gap as narrow as this crystal's is often half the real one, or less."]}, "run_times": {"this_property": ["The learned potential PET-OMat, relaxations of a supercell with a vacancy (69 atoms, 4 defect positions): 55 s on 16 vCPUs (AMD EPYC).", "r²SCAN+rVV10 relaxation in a fixed cell, 11 runs (8 k-points): from 84 s (69 atoms, 5 steps) to 6.8 min (69 atoms, spin-polarised, 6 steps) on 16 vCPUs (AMD EPYC), summing to 25 min.", "r²SCAN+rVV10 single point, 21 runs (69 atoms): from 44 s (8 k-points) to 2.9 min (8 k-points, spin-polarised) on 16 vCPUs (AMD EPYC), summing to 42 min.", "r²SCAN+rVV10 single point, 2 runs (10 atoms): 26 s (56 k-points) and 71 s (168 k-points) on 4 vCPUs (Intel Xeon 6975P-C).", "Together these used 18 vCPU-hours.", "Its runs, timed or not, include those on the perfect crystal, but not any shared ones behind its element's energy."]}}